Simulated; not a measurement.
{"formula": "BaPt(SO4)2", "space_group": "C2/m", "property": "electric field gradients and quadrupole couplings", "method": {"name": "r²SCAN", "program": "dft", "known_error": "In our tests on 74 crystals, 83 quadrupole couplings of various elements lay typically 10% from the measured ones, and within 25% four times in five, though small ones can be far off."}, "notes": ["The gradients are for atoms at rest. Vzz is the tensor's principal value of largest size. A coupling is the size of eQVzz/h, for the isotope's tabulated quadrupole moment Q (Stone, IAEA, INDC(NDS)-0833, 2021). A site's number counts its element's sites in the structure's order.", "Spin–orbit coupling is left out, which can move the gradients at and beside Pt. In our tests it moved some heavy elements' by next to nothing, and Bi's in Bi₂Se₃ by over half.", "The remaining notes are on the crystal's structure and ground state.", "In our tests on compounds of Rh, Ir, Pd, Pt or Au with oxygen or a halogen, the gap in r²SCAN was typically 30 to 50% narrower than HSE06's, which may itself be too wide."], "values": {"sites": {"Ba": {"Vzz_1e21_V_per_m2": -7.16, "asymmetry": 0.14, "isotope": "137Ba", "quadrupole_coupling_size_MHz": 40.8, "highest_NQR_line_MHz": 20.5}, "Pt": {"Vzz_1e21_V_per_m2": null}, "S": {"Vzz_1e21_V_per_m2": -2.96, "asymmetry": 0.51, "isotope": "33S", "quadrupole_coupling_size_MHz": 4.97, "highest_NQR_line_MHz": 2.59}, "O1": {"Vzz_1e21_V_per_m2": 12.5, "asymmetry": 0.07, "Vzz_axis": "towards a neighbouring S", "isotope": "17O", "quadrupole_coupling_size_MHz": 7.71, "highest_NQR_line_MHz": 2.31}, "O2": {"Vzz_1e21_V_per_m2": 12.9, "asymmetry": 0.01, "Vzz_axis": "towards a neighbouring S", "isotope": "17O", "quadrupole_coupling_size_MHz": 7.97, "highest_NQR_line_MHz": 2.39}, "O3": {"Vzz_1e21_V_per_m2": 14.8, "asymmetry": 0.55, "Vzz_axis": "at 13° to its shortest bond (to S)", "isotope": "17O", "quadrupole_coupling_size_MHz": 9.16, "highest_NQR_line_MHz": 2.61}}}, "structure": {"cell": {"a": 10.57, "b": 5.048, "c": 8.212, "beta": 119.53}, "sites": [["Ba", "2a", 0, 0, 0], ["Pt", "2c", 0, 0, 0.5], ["S", "4i", 0.406, 0, 0.23], ["O", "4i", 0.2853, 0, 0.2657], ["O", "4i", 0.3672, 0, 0.032], ["O", "8j", 0.0027, 0.2592, 0.3145]], "relaxed_in": "r²SCAN", "starting_structure": "a calculated one from the Alexandria database"}, "ground_state": {"method": "r²SCAN", "program": "dft", "energy_above_hull_meV_per_atom": 30, "magnetic_order": "none"}, "notes_on_the_results": {"notes": ["In 10²¹ V/m², Vzz comes out as −29.8 (asymmetry 0.09) at Pt. That isn't given as a value, since it's what is left of large parts that cancel, on which our codes have disagreed.", "By Löwdin's projections, O1's p orbital along the axis of Vzz holds 1.45 electrons, and the two across it 1.75 each on average; O2's p orbital along the axis of Vzz holds 1.44 electrons, and the two across it 1.76 each on average; O3's p orbital along the axis of Vzz holds 1.42 electrons, and the two across it 1.77 each on average. These counts move charge from anions to cations, so they compare only between sites with like neighbours, and to about 0.03 electron. In our tests such counts followed large changes of a gradient, but not always those of about 10%."]}, "run_times": {"this_property": ["r²SCAN single point with electric field gradients (12 atoms, 200 k-points): 16 s on 4 vCPUs (AMD EPYC).", "r²SCAN single point (12 atoms, 200 k-points): 21 s on 4 vCPUs (AMD EPYC).", "Together these used 2.5 vCPU-minutes."]}}